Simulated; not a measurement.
{"formula": "Ca2Ni4GeSb3", "space_group": "P-4m2", "property": "optical response and colour of a metal", "method": {"name": "r²SCAN", "program": "dft", "known_error": "In our tests on 21 metals, its reflectance near 633 nm missed the measured one by 4 percentage points in the median, but by 19 to 28 in copper, TiN and AuAl₂, and in an earlier test by 38 in VN."}, "notes": ["The spectrum is that of independent particles, without local fields or spin–orbit coupling. The free electrons' damping isn't calculated, but taken as 0.1 eV. The transitions between bands are smeared by 0.1 eV, and their lifetimes, which would smooth peaks and dips, are left out.", "A reflectance is a flat surface's at normal incidence, and the colour is that of its mirror reflection in daylight. They and ε are means over polarisations. The film is free-standing and has that mean ε, and the sunlight is AM1.5G. The sphere is far smaller than the wavelength, and a value for a range is a mean over photon energy. The dip is the lowest clear local minimum from 390 to 750 nm, and its place is only rough.", "The lowest plasmon is taken as the first energy at which ε₁ rises through zero with an ε₂ under 2, or under 5 if that zero is sharp. The strongest peak of energy loss can lie far higher. Over 8 eV ε₁ often grazes zero, so the plasmon can be many eV wide, and another zero could have counted. Its energy hasn't been tested against measurement."], "structure": {"cell": {"a": 4.296, "c": 10.141}, "sites": [["Ca", "2g", 0, 0.5, 0.2496], ["Ni", "1a", 0, 0, 0], ["Ni", "1b", 0.5, 0.5, 0], ["Ni", "2g", 0, 0.5, 0.621], ["Ge", "1c", 0.5, 0.5, 0.5], ["Sb", "1d", 0, 0, 0.5], ["Sb", "2g", 0, 0.5, 0.8677]], "relaxed_in": "r²SCAN", "starting_structure": "a calculated one from the Alexandria database"}, "values": {"unscreened_plasma_energy_of_free_electrons_eV": 4.59, "least_unscreened_plasma_energy_over_polarisations_eV": 3.79, "polarisation_of_plasmon_and_onset": "across c", "lowest_plasmon_eV": 15.21, "interband_onset_eV": null, "reflectance_percent": {"450 nm": 31, "550 nm": 43, "633 nm": 51, "650 nm": 53}, "permittivity_at_633_nm": {"ε1": -3.6, "ε2": 9.5}, "dip_in_reflectance": {"wavelength_nm": 460, "reflectance_percent": 31}, "interband_ε2": {"0.5 eV": 59, "0.75 eV": 29, "1 eV": 28, "1.25 eV": 18, "1.5 eV": 13, "2 eV": 9.0, "3 eV": 8.0, "5 eV": 7.3}, "plasmonic_quality_−ε1/ε2_at_633_nm": 0.37, "colour_CIELAB": {"L*": 72, "a*": 2, "b*": 14, "C*": 15}, "sunlight_absorbed_by_an_opaque_piece_percent": 42, "daylight_through_a_10_nm_film_percent": 46, "width_of_hyperbolic_range_eV": 0.0, "absorption_of_a_small_sphere_in_water_um2_per_um3": {"400 to 700 nm": 25, "700 to 1350 nm": 7.3}, "mean_interband_ε2_from_800_to_2500_nm": 26}, "ground_state": {"method": "r²SCAN", "program": "dft", "energy_above_hull_meV_per_atom": 43, "magnetic_order": "none"}, "notes_on_the_results": {"notes": ["The free electrons' plasma energy is 4.59 eV (4.9 across c and 3.8 along c). The plasmon is given for light polarised across c, where the crystal conducts best. That polarisation's ε₁ first rises through zero at 2.48 eV, but with an ε₂ of 7.7 that is too damped to count as a plasmon. The lowest zero that is sharp, or has little loss, is the plasmon at 15.21 eV.", "Up to 8 eV, the mean ε₂ of the transitions between bands has local peaks of 11 at 4.0 eV and 8.4 at 6.3 eV. For light polarised across c, the ε₂ of the transitions between bands is already over 1 at 0.3 eV, the lowest energy that is looked at, so no onset is given. A clear window, in which it stays under 1 just above the plasmon, is looked for only where the plasmon lies under 5 eV.", "At 633 nm, depending on the polarisation, it reflects 52% across c and 49% along c, a contrast of 3 points.", "Between 0.5 and 5 eV, a small sphere of it in water absorbs with its most prominent peak at 2.44 eV, where its cross-section for each volume is 31 μm² per μm³ and ε is −0.52 + 5.4i. By 5 eV that cross-section has risen further, to 62. The sphere's plasmon needs ε₁ near −3.5 and a small ε₂.", "From 5.27 eV to 5.73 eV, ε₁ is negative for one polarisation and positive for another, and that is the widest of several such stretches. But to count as hyperbolic it has to be larger in size than ε₂ in both, and no such range is 0.05 eV wide. Within that stretch it comes nearest at 5.38 eV, where ε is −0.74 + 7.1i across c and 0.54 + 5.1i along c."]}, "run_times": {"this_property": ["r²SCAN single point with independent-particle optics (10 atoms, 294 k-points, 147-point k-mesh for the optics, 163 bands, k·p interpolation between the k-points): 1.9 min on 4 vCPUs (AMD EPYC)."]}}